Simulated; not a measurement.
{"formula": "Sc5MgNi4", "space_group": "P4/mmm", "property": "plasma frequency and Fermi velocity", "method": {"name": "r²SCAN", "program": "The DFT code and BoltzTraP2 26.3.1", "known_error": "In our tests on 28 metals, its plasma frequencies missed the measured ones by 13% in the median and were mostly too high, most of all in the magnets Fe and FeSn, at 1.7 and 2.6 times the measured."}, "notes": ["BoltzTraP2 interpolated the bands from 768 irreducible k-points. The sums over the Fermi surface are at 300 K, without spin–orbit coupling. The plasma frequency is Drude's, unscreened. All electrons are taken to have one mean free path λ, which isn't calculated. Correlations that make electrons heavier are left out."], "structure": {"cell": {"a": 3.153, "c": 17.341}, "sites": [["Sc", "1a", 0, 0, 0], ["Sc", "2g", 0, 0, 0.1812], ["Sc", "2g", 0, 0, 0.3601], ["Mg", "1d", 0.5, 0.5, 0.5], ["Ni", "2h", 0.5, 0.5, 0.0905], ["Ni", "2h", 0.5, 0.5, 0.2738]], "relaxed_in": "r²SCAN", "starting_structure": "a calculated one from the Alexandria database"}, "values": {"plasma_frequency_eV": 5.07, "rms_fermi_velocity_1e5_m_per_s": 5.01, "resistivity_times_mean_free_path_1e-16_ohm_m2": 10.0, "lowest_plasma_frequency_eV": 4.71, "highest_plasma_frequency_eV": 5.24, "resistivity_times_mean_free_path_along_best_axis_1e-16_ohm_m2": 9.33, "resistivity_times_mean_free_path_along_worst_axis_1e-16_ohm_m2": 11.8}, "ground_state": {"method": "r²SCAN", "program": "dft", "energy_above_hull_meV_per_atom": 5, "magnetic_order": "none"}, "notes_on_the_results": {"notes": ["The plasma frequency is 5.24 eV in the ab plane and 4.71 along c, with a root mean square of 5.07. On their own k-mesh, these sums have 0.67 states per eV and atom at the Fermi level.", "The resistivity times λ is 9.33 × 10⁻¹⁶ Ω m² in the ab plane and 11.8 along c, with a harmonic mean of 10.0."]}, "run_times": {"this_property": ["r²SCAN single point with band energies (10 atoms, 324 k-points, bands at 63 k-points): 20 s on 4 vCPUs (AMD EPYC).", "r²SCAN single point with band energies, 6 runs (10 atoms, 324 k-points): from 10 s (bands at 144 k-points) to 20 s (bands at 768 k-points) on 16 vCPUs (AMD EPYC), summing to 86 s.", "BoltzTraP2, band interpolation and Boltzmann transport, 4 runs (10 atoms, 9 bands): from 8 s (144 irreducible k-points) to 15 s (768 irreducible k-points) on 4 vCPUs (AMD EPYC), summing to 41 s.", "Together these used 27 vCPU-minutes."]}}